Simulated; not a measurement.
{"formula": "Na3AlH6", "space_group": "Fm-3m", "property": "relaxed structure and formation energy", "method": {"name": "r²SCAN", "program": "dft", "known_error": "On compounds other than oxides and halides in our tests, it missed measured formation enthalpies by 0.06 eV per atom and volumes by 1.6% on average. Its competing phases and elements may have used one too. Put on one zero, their energies agreed within 0.13 meV per atom in nine of ten, but about one magnetic run in fifty ended in another state."}, "notes": ["A learned potential took the relaxation's first steps, and DFT finished it. No distortion of lower symmetry was looked for, except any that an order of spins or orbitals brings, so the crystal may be unstable against one.", "The hull is built from a list of measured and predicted phases of these elements, in the same method. Most of those were relaxed by a learned potential and then loosely by DFT, which in a few left the potential's cell as it was.", "The formation energy leaves out zero-point energy, which matters with so much hydrogen.", "A label such as Na1 counts that element's sites, in the structure's order.", "The formation energy is relative to bcc Na, fcc Al and H₂ molecules.", "The gap in r²SCAN is typically 20 to 30% too narrow, by our tests."], "caution": "Some of these results are doubtful; see the notes after them.", "structure": {"cell": {"a": 7.686}, "sites": [["Na", "4a", 0, 0, 0], ["Na", "8c", 0.25, 0.25, 0.25], ["Al", "4b", 0.5, 0.5, 0.5], ["H", "24e", 0.2742, 0, 0]], "relaxed_in": "r²SCAN", "before_relaxation": {"source": "a calculated one from the Materials Cloud three-dimensional crystals database, as copied in the data set Massive Atomic Diversity", "space_group": "Fm-3m", "cell": {"a": 7.706}, "sites": [["Na", "4a", 0, 0, 0], ["Na", "8c", 0.25, 0.25, 0.25], ["Al", "4b", 0.5, 0.5, 0.5], ["H", "24e", 0.2734, 0, 0]]}}, "values": {"formation_energy_eV_per_atom": -0.231, "energy_above_hull_meV_per_atom": 34, "cohesive_energy_eV_per_atom": 2.31, "band_gap_eV": 3.13, "gap_is_direct": false, "least_direct_gap_eV": 3.4, "density_g_per_cm3": 1.49, "volume_Å3_per_atom": 11.35, "magnetic_order": "none", "dimensions_of_bonding": 3, "is_polar": false, "nearest_neighbours_Å": {"Al–H": 1.74, "Na–H": 2.11}, "neighbours": {"Na1": "6 H at 2.11 Å [NaH₆ octahedron]", "Na2": "12 H at 2.72 Å [NaH₁₂ cuboctahedron]", "Al": "6 H at 1.74 Å [AlH₆ octahedron]", "H": "1 Al at 1.74 Å and 5 Na (1 at 2.11 and 4 at 2.72 Å)"}, "shortest_distances_of_other_pairs_Å": {"Na–Na": 3.33, "Na–Al": 3.33}, "lowest_mixture_of_other_formulas": [{"formula": "Na5Al3H14", "space_group": "P4/mnc", "share_of_atoms": 0.733, "formation_energy_eV_per_atom": -0.239, "structure_is_from": "the Materials Project"}, {"formula": "NaH", "space_group": "Fm-3m", "share_of_atoms": 0.267, "formation_energy_eV_per_atom": -0.288, "structure_is_from": "the Materials Project"}], "energy_above_that_mixture_meV_per_atom": 21}, "measured": ["Measured on Na3AlH6 (P21/c): density 1.455 g/cm³.", "Measured on Na3AlH6 (P21/c): density 1.45 g/cm³.", "Measured on Na3AlH6 (P21/c): formation enthalpy -238 kJ/mol.", "Measured on Na3AlH6 (P21/c): formation enthalpy -238 kJ/mol, or -0.247 eV per atom.", "Measured on Na3AlH6 (P21/c): volume 10.59 Å³/atom (diffraction).", "Measured on Na3AlH6 (P21/c): volume 11.48 Å³/atom (diffraction)."], "notes_on_the_results": {"notes": ["Through its 6 H, Na1 shares faces with 8 Na, and corners with 6 Al. Through its 12 H, Na2 shares faces with 10 Na and 4 Al, and corners with 12 Na. Through its 6 H, Al shares faces with 8 Na, and corners with 6 Na.", "The crystal lies 34 meV per atom above another structure of this formula, a measured one (COD 1521855) in space group P2_1/c. That structure has a formation energy of −0.265 eV per atom and 11.1 Å³ per atom, and is listed with 20 atoms in its primitive cell. On its own mesh of k-points, that structure's gap is 3.5 eV in r²SCAN.", "No moments survive from a start with parallel spins.", "The band gap is indirect, from X to Γ. The least direct gap lies at X."]}, "run_times": {"relaxation_and_ground_state": ["r²SCAN single point, 2 runs (10 atoms): 5 s (7×7×7 k-mesh) and 6 s (5×5×5 k-mesh, spin-polarised) on 4 vCPUs (AMD EPYC).", "r²SCAN relaxation (10 atoms, 5×5×5 k-mesh, 7 steps): 8 s on 4 vCPUs (AMD EPYC).", "r²SCAN single point with band energies, 2 runs (10 atoms, 5×5×5 k-mesh): 4 s (bands at 5 k-points) and 5 s (bands at 30 k-points) on 4 vCPUs (AMD EPYC).", "Together these used 1.9 vCPU-minutes."]}}